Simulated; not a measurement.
{"formula": "BaMgTe2", "space_group": "Pnma", "property": "point defect", "of": {"defect": "La on Ba's site"}, "method": {"name": "HSE06 supercell at one k-point, with the atoms held where r²SCAN+rVV10 left them after a search in PBEsol, and corrected for its size", "program": "VASP 6.6.1, with our DFT code for the band gap and the permittivities, and pydefect 0.10.1 for the correction"}, "notes": ["Charges from +1 to −1 were calculated, in a supercell of 64 atoms whose images lie 12.2 Å apart. There, at one mean-value k-point, away from Γ, VASP relaxed 13 defect structures with PBEsol, and then, with r²SCAN+rVV10, the best at each charge that the defect held. A relaxation stops, often at its first step in the second functional, once it is predicted to gain under 4 meV more in the first or 8 meV in the second, and that gain is counted. One that runs out of steps may have up to 50 meV left. The size correction (after Kumagai and Oba) uses a static permittivity of 11 to 25 by axis.", "Only the nearest neighbours are listed, so longer bonds may be left out.", "A shallow level's depth isn't the hybrid's own, since the model takes its mass and permittivity from the study in r²SCAN.", "The remaining notes are on the crystal's structure and ground state.", "The gap in r²SCAN+rVV10 is typically 20 to 30% too narrow, by our tests.", "With spin–orbit coupling a gap in r²SCAN+rVV10 is usually too narrow, so it needn't be nearer the real one than the gap without."], "caution": "Some of these results are doubtful; see the notes after them.", "structure": {"cell": {"a": 8.009, "b": 4.632, "c": 14.987}, "sites": [["Ba", "4c", 0.1248, 0.25, 0.1408], ["Mg", "4c", 0.4112, 0.25, 0.8927], ["Te", "4c", 0.1259, 0.25, 0.7535], ["Te", "4c", 0.2201, 0.25, 0.4765]], "relaxed_in": "r²SCAN+rVV10", "starting_structure": "a calculated one from the Alexandria database"}, "values": {"host_band_gap_eV": 1.95, "stable_charges": [1, 0], "transition_levels": [{"charges": "+1/0", "above_valence_band_eV": 1.93, "below_conduction_band_eV": 0.02, "kind": "shallow donor"}]}, "ground_state": {"method": "r²SCAN+rVV10", "program": "our DFT code", "energy_above_hull_meV_per_atom": 37, "magnetic_order": "none"}, "notes_on_the_results": {"notes": ["VASP then ran HSE06 on three of the defect's structures and on the perfect cell, with the atoms held. Those are the states that were stable in r²SCAN or might become so, with any other spin that lay lowest in PBEsol but that neither of the two could hold, and the hybrid hasn't tested any other charge. The valence-band top is the perfect cell's highest level, moved by r²SCAN's step from its k-point to the true top, and the gap of 1.9 eV is HSE06's by our DFT code. These values leave out spin–orbit coupling, which narrows the ground state's gap by 0.12 eV.", "As the Fermi level rises through the gap, the defect's charge goes from +1 to 0. (+1/0) is shallow: no deeper state of its electron was found, and a hydrogen-like model with a calculated band mass of 0.41 free-electron masses binds it by roughly 0.016 eV. No negative state was found to be stable in the gap (though the crossing (+1/−1) lies only 0.18 eV inside the conduction band).", "Counting from the valence-band top, the study from r²SCAN+rVV10's energies, in the same gap, has (+1/0) shallow, about 0.016 eV from the conduction-band bottom by a hydrogen-like model.", "At a charge of +1, it has 7 Te at 3.29 to 3.55 Å, where Ba had 7 Te at 3.45 to 3.69 Å.", "Where La has a partly filled d or f shell, its levels are less sure, since its structures and spins come from semilocal functionals, and a hybrid too can misplace such a shell. At a charge of −1 the extra electrons spread widely from each of the search's usual starting structures that settled in PBEsol, whose conduction band lies too low. So four distorted starting structures were relaxed again at a k-point where that band lies 0.38 eV higher. The lowest structure that kept those electrons localised was relaxed in r²SCAN+rVV10 at the usual k-point, and kept them there too."], "on_the_method": {"known_error": "Twenty donors' levels were 0.13 eV from measured ones on average, but the eight deeper than 0.1 eV were 0.3 off and the worst 1.2."}}, "run_times": {"this_property": ["Our DFT code, r²SCAN single point, 2 runs (16 atoms): 25 s (24 k-points) and 34 s (72 k-points) on 4 vCPUs (Intel Xeon).", "Our DFT code, r²SCAN single point with band energies (16 atoms, 24 k-points, bands at 86 k-points): 40 s on 4 vCPUs (Intel Xeon 6975P-C).", "Our DFT code, r²SCAN single point with band energies (16 atoms, 24 k-points, bands at 7 k-points): 5 s on 16 vCPUs (AMD EPYC).", "Our DFT code, HSE06 single point (16 atoms, 30 k-points): 90 s on 32 vCPUs (AMD EPYC).", "Our DFT code, r²SCAN single point with band energies (16 atoms, 32 k-points, bands at 4 k-points): 21 s on 4 vCPUs (AMD EPYC).", "Our DFT code, r²SCAN DFPT Γ-point phonons, permittivity and Born charges with their ground state (16 atoms, 30 k-points, further k-points of its own for the field's response): 86 s on 16 vCPUs (AMD EPYC).", "pydefect, finite-size charge corrections, 19 runs: 2 to 3 s each on 4 vCPUs, summing to 50 s.", "Its runs, timed or not, include those on the perfect crystal, and the semilocal search for the defect's structures."]}}